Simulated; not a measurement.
{"formula": "BaRhPdSn2", "space_group": "P4/nmm", "property": "electron–phonon coupling and superconductivity", "method": {"name": "Harmonic phonons and their coupling to the electrons by linear response in r²SCAN, without spin–orbit coupling, and then the isotropic Eliashberg equations, with an assumed μ* of 0.13, the conventional value (arXiv:cond-mat/9604124), which we take at the phonons' root mean square energy", "program": "dft", "known_error": "In our tests on 39 superconductors it gave 0.3 to 5.5 times the measured transition temperature, and typically 1.3 times, on 20 its λ was typically 1.5 times the value inferred from experiment, and a few metals that hardly superconduct, or don't, got transitions of up to 12 K."}, "notes": ["The mesh of phonons stands for a supercell 11 Å wide. The electrons' smearing of 0.4 eV, with which the phonons were calculated, can hide a weak charge-density wave. For the sums over the Fermi surface, the phonons and their coupling were interpolated onto a much denser mesh.", "A transition temperature of zero means that none was found down to 0.1 K."], "caution": "Some of these results are doubtful; see the notes after them.", "structure": {"origin_choice": 2, "cell": {"a": 4.597, "c": 11.303}, "sites": [["Ba", "2c", 0.25, 0.25, 0.2464], ["Rh", "2a", 0.75, 0.25, 0], ["Pd", "2c", 0.25, 0.25, 0.6327], ["Sn", "2b", 0.75, 0.25, 0.5], ["Sn", "2c", 0.25, 0.25, 0.8828]], "relaxed_in": "r²SCAN", "starting_structure": "a calculated one from the Open Quantum Materials Database"}, "values": {"electron_phonon_coupling_lambda": 0.35, "lambda_by_the_element_that_moves": {"Ba": 0.08, "Rh": 0.05, "Pd": 0.08, "Sn": 0.13}, "three_lowest_branches_share_of_lambda_percent": 27, "most_strongly_coupled_share_of_the_zone_that_gives_half_of_lambda_percent": 44, "superconducting_temperature_K": 0.0, "superconducting_temperature_at_other_mu_star_K": {"0.10": 0.16, "0.16": 0}, "superconducting_temperature_anisotropic_K": 0.0, "sommerfeld_coefficient_with_phonon_enhancement_mJ_per_K2_per_mol_of_formula_units": 6.8, "states_of_both_spins_at_fermi_level_per_eV_per_atom": 0.43, "plasma_energy_eV": 4.0, "root_mean_square_fermi_speed_1e6_m_per_s": 0.58, "coupling_weighted_logarithmic_mean_phonon_energy_meV": 9.6, "coupling_weighted_root_mean_square_phonon_energy_meV": 12, "lambda_times_mean_square_phonon_energy_meV2": 48, "phonon_energy_below_which_half_of_lambda_lies_meV": 9.4, "highest_phonon_energy_meV": 24}, "ground_state": {"method": "r²SCAN", "program": "dft", "energy_above_hull_meV_per_atom": 2, "magnetic_order": "none"}, "notes_on_the_results": {"notes": ["With an eighth of the points on the mesh for the Fermi surface, λ comes out within 1%. The full mesh's density of states is within 3% of the converged one. The phonons' own mesh wasn't refined. The phonons were calculated directly at none of the wavevectors that would double the primitive cell, so an instability there could be missed."]}, "run_times": {"this_property": ["r²SCAN single point, 2 runs (10 atoms): 7 s (36 k-points) and 21 s (384 k-points) on 4 vCPUs (Intel Xeon).", "r²SCAN relaxation (10 atoms, 192 k-points, 2 steps): 13 s on 16 vCPUs (Intel Xeon).", "r²SCAN DFPT electron–phonon coupling with its ground state, Boltzmann resistivity and Eliashberg equations (10 atoms, 243 k-points, 9-point q-mesh, 4,608-point fine k- and q-mesh): 23 min on 60 vCPUs (Intel Xeon).", "Together these used 23 vCPU-hours."]}}